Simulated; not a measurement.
{"formula": "Rb5Pu2F12", "space_group": "C2/m", "property": "electric field gradients and quadrupole couplings", "method": {"name": "r²SCAN+U (U = 1 eV on Pu)", "program": "dft", "known_error": "In our tests on 74 crystals, none a known magnet or with a U, 83 quadrupole couplings lay typically 10% from the measured ones, but small ones can be far off, and in four salts with nearly degenerate d orbitals Fe's Mössbauer splittings were mostly 1.6 to 3 times too large."}, "notes": ["The gradients are for atoms at rest. Vzz is the tensor's principal value of largest size. A coupling is the size of eQVzz/h, for the isotope's tabulated quadrupole moment Q (Stone, IAEA, INDC(NDS)-0833, 2021). A site's number counts its element's sites in the structure's order.", "Spin–orbit coupling is left out, which can move the gradients at and beside Pu. In our tests it moved some heavy elements' by next to nothing, and Bi's in Bi₂Se₃ by over half.", "The gradients are those of the magnetic state, whose order, uneven filling of the orbitals or slight distortion can give a site a gradient or an asymmetry that the structure's symmetry forbids. Where it makes a site's atoms differ, the largest is given. An NQR line leaves out the hyperfine field of that order, which would split it.", "The remaining notes are on the crystal's structure and ground state.", "r²SCAN+U can choose the wrong magnetic order, or give one to a crystal that really has none."], "caution": "Some of these results are doubtful; see the notes after them.", "structure": {"cell": {"a": 13.891, "b": 8.06, "c": 7.829, "beta": 120.55}, "sites": [["Rb", "2a", 0, 0, 0], ["Rb", "4i", 0.2677, 0, 0.5081], ["Rb", "4i", 0.2978, 0, 0.9786], ["Pu", "4h", 0, 0.2478, 0.5], ["F", "4i", 0.0749, 0, 0.6841], ["F", "4i", 0.4946, 0, 0.3363], ["F", "8j", 0.0836, 0.2124, 0.3194], ["F", "8j", 0.1867, 0.2906, 0.7335]], "relaxed_in": "r²SCAN+U (U = 1 eV on Pu)", "starting_structure": "a calculated one from the Alexandria database"}, "values": {"sites": {"Rb1": {"Vzz_1e21_V_per_m2": 10.9, "asymmetry": 0.75, "Vzz_axis": "at 83° to its shortest bond (to F)", "isotope": "87Rb", "quadrupole_coupling_size_MHz": 35.2, "highest_NQR_line_MHz": 19.2}, "Rb2": {"Vzz_1e21_V_per_m2": 6.71, "asymmetry": 0.02, "Vzz_axis": "at 79° to its shortest bond (to F)", "isotope": "87Rb", "quadrupole_coupling_size_MHz": 21.7, "highest_NQR_line_MHz": 10.8}, "Rb3": {"Vzz_1e21_V_per_m2": 7.67, "asymmetry": 0.84, "Vzz_axis": "at 56° to its shortest bond (to F)", "isotope": "87Rb", "quadrupole_coupling_size_MHz": 24.8, "highest_NQR_line_MHz": 13.8}, "Pu": {"Vzz_1e21_V_per_m2": null}, "F1": {"Vzz_1e21_V_per_m2": 2.36, "asymmetry": 0.91}, "F2": {"Vzz_1e21_V_per_m2": 3.75, "asymmetry": 0.5}, "F3": {"Vzz_1e21_V_per_m2": 3.6, "asymmetry": 0.38}, "F4": {"Vzz_1e21_V_per_m2": 2.27, "asymmetry": 0.64}}}, "ground_state": {"method": "r²SCAN+U", "program": "dft", "energy_above_hull_meV_per_atom": 28, "magnetic_order": "ferromagnetic", "kind_of_order_is_decided_in_this_method": false}, "notes_on_the_results": {"notes": ["In 10²¹ V/m², Vzz comes out as −28.1 (asymmetry 0.69) at Pu. That isn't given as a value, since the f shell may be partly filled, and this calculation can't be relied on for which of its orbitals are filled.", "At F1, F2, F3 and F4, a coarser mesh of k-points may change the gradient by up to a quarter, or by 0.04 × 10²¹ V/m² where it is small.", "Where the asymmetry is near 1, Vzz's sign and axis say little.", "The remaining notes are on the crystal's structure and ground state.", "The ground state's moments on plutonium are the spins alone, without the orbital moments that spin–orbit coupling brings. The real moments on plutonium, and their order, may be quite different, or they may vanish.", "The magnetic order is undecided, since the lowest states are too close to rank with confidence.", "The electrons with a U may settle in several states, and this is the lowest that a search found in this cell.", "The crystal comes out as a metal with its U, which suits insulators: a U favours moments, and an order of charges or orbitals that would open a gap can be missed."]}, "run_times": {"this_property": ["r²SCAN+U single point with electric field gradients, 2 runs (19 atoms, spin-polarised): 86 s (252 k-points) and 5.1 min (8×8×8 k-mesh) on 16 vCPUs (Intel Xeon)."]}}